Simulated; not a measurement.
{"property": "core-level binding energies and their shifts (XPS)", "surface": "bare TiN(100)", "species": "What this step leaves on the surface.", "step": "Dissociative adsorption, on bare TiN(100): Ru(dmbd)(CO)₃ dissociates at its bond to CO", "equation": "Ru(dmbd)(CO)₃ → Ru(dmbd)(CO)₂* + CO*", "notation": "A star marks what is bound to the surface. dmbd is 2,3-dimethylbutadiene and CO is carbonyl.", "molecules": ["Ru(dmbd)(CO)₃, tricarbonyl(2,3-dimethylbutadiene)ruthenium"], "structure_from": "r²SCAN+rVV10 in our DFT code relaxed it, after a search with a learned potential. Nothing here shows that the step occurs, and the product may have lower forms.", "series": ["Core levels after a step on several surfaces: Ru(dmbd)(CO)₃ dissociates at its bond to CO, changing the surface"], "slab": "The slab was cut from the bulk crystal, with 4 atomic layers. The lowest 2 are held at the bulk's places. Here its cell has 52 Ti, 52 N, Ru, 9 C, 10 H and 3 O in all, on 1.16 nm², which makes 0.86 of the added species per nm².", "definition": "A binding energy is the energy that takes one electron out of that atom's core shell, with the other electrons relaxed and the nuclei held, as in the main line of an X-ray photoelectron spectrum (XPS). It counts from the Fermi level. For a shift from a gas, the clean face's work function is added. A shift is this line less the other, so that a positive one is a higher binding energy. Its initial-state part is the change in the depth of the shell's Kohn–Sham level without a hole, and its final-state part is the rest, which is negative where the hole is better screened. Satellites, multiplets and vibrations are left out.", "method": "Plane-wave PAW DFT in VASP 6.6.1, in r²SCAN, RPBE and PBEsol, all on that one structure, with a cutoff of 450 eV, real-space projectors, Gaussian smearing of 0.15 eV, a Γ-centred 3×3 mesh, and the Coulomb kernel cut off across the vacuum. The PAW files are Ti_sv, N_GW, Ru, C, H and O. Each energy is the difference of two self-consistent total energies, with and without the hole (ΔSCF). The hole is spherical and has no spin, and the rest of the core is frozen. The runs have no spin. The electron goes to the Fermi level. Our own classical correction, for a charge and its mirror image with the calculated dipole, takes out the repulsion of the hole's periodic images. Charges are Bader's, from critic2, and count the hole's own. They're only a rough guide to a shift, since a hole makes its atom's basin swell, and the border between two atoms of one element moves easily. So a species' gain of Bader electrons overstates what the hole draws from the slab, most of all where its atom is bonded to the surface. A bond here is a distance within about 0.4 Å of the sum of two covalent radii.", "scale": "The calculation gives only differences, so each functional is made to match one measured line of each element, which no shift depends on: Ru 3d5/2 at 280 eV from the Fermi level in ruthenium (as given by the X-Ray Data Booklet); O 1s at 539.9 eV in H2O gas (as given by Ozaki et al., 2016); C 1s at 290.84 eV in CH4 gas (as given by Wang and Chong, 2025); Ti 2p3/2 at 453.8 eV from the Fermi level in titanium (as given by the X-Ray Data Booklet); N 1s at 405.52 eV in NH3 gas (as given by Jana and Herbert, 2023).", "known_errors": "Our lab check was on faces of metals, clean and with atoms or small molecules. r²SCAN missed 19 measured shifts of the substrate's own top atoms by 0.07 eV on average, or 20% of their mean size (RPBE by 0.06 eV and PBEsol by 0.06 eV), and by 0.1 at most, and had the right sign in 15 of the 15 of 0.2 eV or more. It missed 34 binding energies by 0.20 eV on average, or 0.05% (RPBE by 0.26 eV and PBEsol by 0.27 eV), and by 0.7 at most. In a change of those from one species or surface to another it missed by 0.29 eV, or 23% of the changes' mean size. That met our own marks. It had no case like this one, with such a species on this sort of substrate, so these values' errors may be larger. A transition metal's own line in a compound is less sure: r²SCAN missed 6 measured shifts of Ti, Cr, Fe and Co between gases by 0.45 eV on average, or 18% (HSE06 by 0.30 eV). The scale of Ru and Ti is set in a metallic crystal, and carries over to other materials less well. On such scales r²SCAN's binding energies of gases were off from measurements by -0.1 to +0.1 eV for Sn, -1.2 to -0.3 eV for Ti, -1.1 to -0.3 eV for Cr, +0.3 to +0.4 eV for Fe and +0.2 to +0.9 eV for Co (at most 0.3%), and no other element was tested. A distance between such a line and another element's has that error too, and shifts between like compounds should be surer. On the molecules by which we chose the PAW files, r²SCAN's shifts differed on average from those of all-electron PySCF, whose whole core relaxes, by 0.34 eV for Ru (5%; 3 molecules; 0.07 eV in the final-state part alone), 0.03 eV for O (2%; 8 molecules; 0.05 eV in the final-state part alone), 0.05 eV for C (1%; 10 molecules; 0.03 eV in the final-state part alone), 0.09 eV for Ti (3%; 3 molecules; 0.10 eV in the final-state part alone) and 0.04 eV for N (1%; 8 molecules; 0.02 eV in the final-state part alone). In tests on Al, Cu or Ru, a line moved by 0.02 eV on average and 0.07 at most with the holes twice as far apart, at the same coverage (6 holes, in PBEsol); by 0.01 eV on average and 0.02 at most with a finer k-mesh (6 holes, in PBEsol); by 0.04 eV on average and 0.14 at most with a cutoff of 600 eV and exact projectors (6 holes, in r²SCAN). At the top of a tall species the holes' distance moved one by 0.11 eV. No thicker slab of a metal was tested. No shift of a surface species from a free molecule was checked against measurements, and such a one also has the error of the face's vacuum level. The lines are for this coverage, and include the field of the species in the other cells. In three PBEsol tests outside metals, a quarter of the coverage moved a line by 0.14 to 0.37 eV, or 14 to 27% of the species' change to the vacuum level. A line also depends on its structure: bonds 0.02 Å shorter moved one molecule's Hf 4f by 0.22 eV.", "substrate": {"about": "Its own lines are of a hole in a supercell of 128 atoms of the bulk crystal, at the slab's calculated lattice. The scales' crystals have lattices of their own, so even a pure metal's line can differ a little from the one that sets its scale.", "binding_energy_eV": {"Ti 2p3/2": {"r²SCAN": 454.73, "RPBE": 454.75, "PBEsol": 454.76}, "N 1s": {"r²SCAN": 397.22, "RPBE": 397.22, "PBEsol": 397.43}}, "clean_face's_work_function_eV": {"r²SCAN": 2.71, "RPBE": 2.63, "PBEsol": 2.91}, "work_function_with_the_species_in_r²SCAN_eV": 3.6}, "lines": [{"line": "Ru 3d5/2", "atom": "Ru1", "which_is": "Ru in C8H10O2Ru, bonded to 6 C, and to Ti of the surface", "atoms_like_it_with_itself": 1, "bond_lengths_ang": {"C": [1.8, 1.84, 2.28, 2.28, 2.29, 2.29], "surface Ti": [2.76]}, "height_over_the_clean_face's_outermost_heavy_atom_ang": 2.9, "binding_energy_eV": {"r²SCAN": 280.58, "RPBE": 280.45, "PBEsol": 280.34}, "shifts": [{"from": "free Ru(dmbd)(CO)3's Ru bonded to 7 C", "eV": {"r²SCAN": -4.11, "RPBE": -4.14, "PBEsol": -3.97}, "initial-state_part_in_r²SCAN_eV": -2.01, "final-state_part_in_r²SCAN_eV": -2.1}], "in_r²SCAN": {"bader_charge_without_and_with_the_hole_e": [0.41, 0.08], "species'_gain_of_bader_electrons_with_the_hole": 0.69, "correction_for_the_hole's_images_already_included_eV": -0.03}}, {"line": "O 1s", "atom": "O2", "which_is": "O in C8H10O2Ru, bonded to C, and to Ti of the surface", "atoms_like_it_with_itself": 1, "bond_lengths_ang": {"C": [1.2], "surface Ti": [2.22]}, "height_over_the_clean_face's_outermost_heavy_atom_ang": 2.2, "binding_energy_eV": {"r²SCAN": 532.37, "RPBE": 532.24, "PBEsol": 532.36}, "shifts": [{"from": "free Ru(dmbd)(CO)3's O bonded to C", "eV": {"r²SCAN": -4.08, "RPBE": -4.12, "PBEsol": -3.92}, "initial-state_part_in_r²SCAN_eV": -1.81, "final-state_part_in_r²SCAN_eV": -2.27}], "in_r²SCAN": {"bader_charge_without_and_with_the_hole_e": [-1.27, -0.79], "species'_gain_of_bader_electrons_with_the_hole": 0.6, "correction_for_the_hole's_images_already_included_eV": -0.03}}, {"line": "O 1s", "atom": "O3", "which_is": "O in C8H10O2Ru, bonded to C, and to Ti of the surface", "atoms_like_it_with_itself": 1, "bond_lengths_ang": {"C": [1.19], "surface Ti": [2.24]}, "height_over_the_clean_face's_outermost_heavy_atom_ang": 2.2, "binding_energy_eV": {"r²SCAN": 532.99, "RPBE": 532.83, "PBEsol": 532.93}, "shifts": [{"from": "free Ru(dmbd)(CO)3's O bonded to C", "eV": {"r²SCAN": -3.46, "RPBE": -3.52, "PBEsol": -3.35}, "initial-state_part_in_r²SCAN_eV": -1.36, "final-state_part_in_r²SCAN_eV": -2.1}], "in_r²SCAN": {"bader_charge_without_and_with_the_hole_e": [-1.26, -0.78], "species'_gain_of_bader_electrons_with_the_hole": 0.6, "correction_for_the_hole's_images_already_included_eV": -0.03}}, {"line": "C 1s", "atom": "C4", "which_is": "C in CO, bonded to O, and to Ti of the surface", "atoms_like_it_with_itself": 1, "bond_lengths_ang": {"O": [1.14], "surface Ti": [2.18]}, "height_over_the_clean_face's_outermost_heavy_atom_ang": 2.1, "binding_energy_eV": {"r²SCAN": 285.85, "RPBE": 285.65, "PBEsol": 285.92}, "shifts": [{"from": "free Ru(dmbd)(CO)3's C bonded to O and Ru", "eV": {"r²SCAN": -4.45, "RPBE": -4.42, "PBEsol": -4.18}, "initial-state_part_in_r²SCAN_eV": -0.98, "final-state_part_in_r²SCAN_eV": -3.47}], "in_r²SCAN": {"bader_charge_without_and_with_the_hole_e": [0.92, 0.22], "species'_gain_of_bader_electrons_with_the_hole": 1.11, "correction_for_the_hole's_images_already_included_eV": 0.0}}, {"line": "O 1s", "atom": "O5", "which_is": "O in CO, bonded to C", "atoms_like_it_with_itself": 1, "bond_lengths_ang": {"C": [1.14]}, "height_over_the_clean_face's_outermost_heavy_atom_ang": 3.1, "binding_energy_eV": {"r²SCAN": 533.01, "RPBE": 532.89, "PBEsol": 532.98}, "shifts": [{"from": "free Ru(dmbd)(CO)3's O bonded to C", "eV": {"r²SCAN": -3.44, "RPBE": -3.47, "PBEsol": -3.3}, "initial-state_part_in_r²SCAN_eV": -0.48, "final-state_part_in_r²SCAN_eV": -2.96}], "in_r²SCAN": {"bader_charge_without_and_with_the_hole_e": [-1.17, -0.77], "species'_gain_of_bader_electrons_with_the_hole": 1.0, "correction_for_the_hole's_images_already_included_eV": 0.0}}, {"line": "C 1s", "atom": "C6", "which_is": "C in C8H10O2Ru, bonded to O and Ru", "atoms_like_it_with_itself": 1, "bond_lengths_ang": {"O": [1.2], "Ru": [1.84]}, "height_over_the_clean_face's_outermost_heavy_atom_ang": 2.6, "binding_energy_eV": {"r²SCAN": 285.78, "RPBE": 285.58, "PBEsol": 285.77}, "shifts": [{"from": "free Ru(dmbd)(CO)3's C bonded to O and Ru", "eV": {"r²SCAN": -4.52, "RPBE": -4.49, "PBEsol": -4.32}, "initial-state_part_in_r²SCAN_eV": -1.73, "final-state_part_in_r²SCAN_eV": -2.79}], "in_r²SCAN": {"bader_charge_without_and_with_the_hole_e": [0.69, 0.01], "species'_gain_of_bader_electrons_with_the_hole": 0.78, "correction_for_the_hole's_images_already_included_eV": -0.02}}, {"line": "C 1s", "atom": "C7", "which_is": "C in C8H10O2Ru, bonded to O and Ru", "atoms_like_it_with_itself": 1, "bond_lengths_ang": {"O": [1.19], "Ru": [1.8]}, "height_over_the_clean_face's_outermost_heavy_atom_ang": 2.5, "binding_energy_eV": {"r²SCAN": 286.37, "RPBE": 286.15, "PBEsol": 286.34}, "shifts": [{"from": "free Ru(dmbd)(CO)3's C bonded to O and Ru", "eV": {"r²SCAN": -3.93, "RPBE": -3.92, "PBEsol": -3.76}, "initial-state_part_in_r²SCAN_eV": -1.27, "final-state_part_in_r²SCAN_eV": -2.66}], "in_r²SCAN": {"bader_charge_without_and_with_the_hole_e": [0.8, 0.12], "species'_gain_of_bader_electrons_with_the_hole": 0.83, "correction_for_the_hole's_images_already_included_eV": -0.01}}, {"line": "C 1s", "atom": "C8", "which_is": "C in C8H10O2Ru, bonded to 2 H, C and Ru", "atoms_like_it_with_itself": 2, "bond_lengths_ang": {"H": [1.08, 1.08], "C": [1.42], "Ru": [2.28]}, "height_over_the_clean_face's_outermost_heavy_atom_ang": 5.0, "doubt": "With a hole in every cell the work function is under 2 eV, so the species probably draws too many electrons. In one such test, putting the holes twice as far apart cut those by 30%, and the line by 0.11 eV. The hole draws much of an electron from the slab, although it lies over 4 Å above the surface. That state may be weak in a spectrum, whose main line would then lie higher.", "binding_energy_eV": {"r²SCAN": 283.95, "RPBE": 283.94, "PBEsol": 284.0}, "shifts": [{"from": "free Ru(dmbd)(CO)3's C bonded to 2 H, C and Ru", "eV": {"r²SCAN": -3.17, "RPBE": -3.19, "PBEsol": -3.05}, "initial-state_part_in_r²SCAN_eV": -1.34, "final-state_part_in_r²SCAN_eV": -1.83}], "in_r²SCAN": {"bader_charge_without_and_with_the_hole_e": [-0.19, -1.23], "species'_gain_of_bader_electrons_with_the_hole": 0.68, "range_of_the_like_atoms'_initial-state_shifts_from_this_one_eV": [0.0, 0.27], "correction_for_the_hole's_images_already_included_eV": -0.13}}, {"line": "C 1s", "atom": "C9", "which_is": "C in C8H10O2Ru, bonded to 3 C and Ru", "atoms_like_it_with_itself": 2, "bond_lengths_ang": {"C": [1.42, 1.43, 1.5], "Ru": [2.29]}, "height_over_the_clean_face's_outermost_heavy_atom_ang": 4.7, "doubt": "The hole draws much of an electron from the slab, although it lies over 4 Å above the surface. That state may be weak in a spectrum, whose main line would then lie higher.", "binding_energy_eV": {"r²SCAN": 285.07, "RPBE": 284.98, "PBEsol": 285.08}, "shifts": [{"from": "free Ru(dmbd)(CO)3's C bonded to 3 C and Ru", "eV": {"r²SCAN": -3.24, "RPBE": -3.29, "PBEsol": -3.15}, "initial-state_part_in_r²SCAN_eV": -1.53, "final-state_part_in_r²SCAN_eV": -1.71}], "in_r²SCAN": {"bader_charge_without_and_with_the_hole_e": [-0.05, -1.21], "species'_gain_of_bader_electrons_with_the_hole": 0.67, "range_of_the_like_atoms'_initial-state_shifts_from_this_one_eV": [0.0, 0.09], "correction_for_the_hole's_images_already_included_eV": -0.1}}, {"line": "C 1s", "atom": "C10", "which_is": "C in C8H10O2Ru, bonded to 3 H and C", "atoms_like_it_with_itself": 1, "bond_lengths_ang": {"H": [1.09, 1.09, 1.09], "C": [1.5]}, "height_over_the_clean_face's_outermost_heavy_atom_ang": 5.6, "doubt": "With a hole in every cell the work function is under 2 eV, so the species probably draws too many electrons. In one such test, putting the holes twice as far apart cut those by 30%, and the line by 0.11 eV. The hole draws much of an electron from the slab, although it lies over 4 Å above the surface. That state may be weak in a spectrum, whose main line would then lie higher.", "binding_energy_eV": {"r²SCAN": 285.62, "RPBE": 285.57, "PBEsol": 285.51}, "shifts": [{"from": "free Ru(dmbd)(CO)3's C bonded to 3 H and C", "eV": {"r²SCAN": -2.59, "RPBE": -2.63, "PBEsol": -2.5}, "initial-state_part_in_r²SCAN_eV": -1.38, "final-state_part_in_r²SCAN_eV": -1.21}], "in_r²SCAN": {"bader_charge_without_and_with_the_hole_e": [-0.01, -1.11], "species'_gain_of_bader_electrons_with_the_hole": 0.68, "correction_for_the_hole's_images_already_included_eV": -0.22}}, {"line": "C 1s", "atom": "C11", "which_is": "C in C8H10O2Ru, bonded to 3 H and C", "atoms_like_it_with_itself": 1, "bond_lengths_ang": {"H": [1.09, 1.09, 1.1], "C": [1.5]}, "height_over_the_clean_face's_outermost_heavy_atom_ang": 3.3, "binding_energy_eV": {"r²SCAN": 285.41, "RPBE": 285.33, "PBEsol": 285.25}, "shifts": [{"from": "free Ru(dmbd)(CO)3's C bonded to 3 H and C", "eV": {"r²SCAN": -2.8, "RPBE": -2.87, "PBEsol": -2.76}, "initial-state_part_in_r²SCAN_eV": -0.91, "final-state_part_in_r²SCAN_eV": -1.89}], "in_r²SCAN": {"bader_charge_without_and_with_the_hole_e": [0.03, -1.13], "species'_gain_of_bader_electrons_with_the_hole": 0.59, "correction_for_the_hole's_images_already_included_eV": -0.06}}, {"line": "Ti 2p3/2", "atom": "Ti12", "which_is": "surface Ti bonded to 5 N, and to O of the species", "atoms_like_it_with_itself": 2, "bond_lengths_ang": {"N": [2.06, 2.11, 2.11, 2.12, 2.12], "species O": [2.24]}, "height_over_the_clean_face's_outermost_heavy_atom_ang": -0.1, "binding_energy_eV": {"r²SCAN": 454.93, "RPBE": 454.92, "PBEsol": 454.92}, "shifts": [{"from": "the substrate's own line", "eV": {"r²SCAN": 0.21, "RPBE": 0.16, "PBEsol": 0.16}, "initial-state_part_in_r²SCAN_eV": 0.29, "final-state_part_in_r²SCAN_eV": -0.08}], "in_r²SCAN": {"bader_charge_without_and_with_the_hole_e": [1.89, 1.51], "range_of_the_like_atoms'_initial-state_shifts_from_this_one_eV": [0.0, 0.13], "correction_for_the_hole's_images_already_included_eV": 0.0}}, {"line": "Ti 2p3/2", "atom": "Ti13", "which_is": "surface Ti bonded to 5 N, and to C of the species", "atoms_like_it_with_itself": 1, "bond_lengths_ang": {"N": [2.11, 2.12, 2.14, 2.14, 2.14], "species C": [2.18]}, "height_over_the_clean_face's_outermost_heavy_atom_ang": 0.0, "binding_energy_eV": {"r²SCAN": 454.7, "RPBE": 454.72, "PBEsol": 454.72}, "shifts": [{"from": "the substrate's own line", "eV": {"r²SCAN": -0.03, "RPBE": -0.03, "PBEsol": -0.03}, "initial-state_part_in_r²SCAN_eV": 0.0, "final-state_part_in_r²SCAN_eV": -0.03}], "in_r²SCAN": {"bader_charge_without_and_with_the_hole_e": [1.83, 1.46], "correction_for_the_hole's_images_already_included_eV": 0.0}}, {"line": "Ti 2p3/2", "atom": "Ti14", "which_is": "surface Ti bonded to 5 N, and to Ru of the species", "atoms_like_it_with_itself": 1, "bond_lengths_ang": {"N": [2.11, 2.12, 2.14, 2.15, 2.24], "species Ru": [2.76]}, "height_over_the_clean_face's_outermost_heavy_atom_ang": 0.1, "binding_energy_eV": {"r²SCAN": 455.15, "RPBE": 455.08, "PBEsol": 455.07}, "shifts": [{"from": "the substrate's own line", "eV": {"r²SCAN": 0.43, "RPBE": 0.32, "PBEsol": 0.31}, "initial-state_part_in_r²SCAN_eV": 0.43, "final-state_part_in_r²SCAN_eV": 0.0}], "in_r²SCAN": {"bader_charge_without_and_with_the_hole_e": [1.84, 1.46], "correction_for_the_hole's_images_already_included_eV": 0.0}}], "agreement_of_the_functionals": {"shifts_whose_sign_they_agree_on": 13, "shifts_whose_sign_they_disagree_on": 0, "other_shifts_within_0.1_eV_of_zero_in_one_or_more": 1, "their_mean_span": "0.15 eV, or 5% of the shifts' mean size"}, "clean_face's_top_atoms'_binding_energies_in_r²SCAN_eV": ["Ti bonded to 5 N, 0.2 Å deep: 454.80", "Ti bonded to 6 N, 2.2 Å deep: 454.55"], "structure": {"about": "In Å, with z along the outward normal. The atoms with lines are numbered, and the rest of the species and the slab's nearest atoms follow.", "cell_ang": [[10.77, 0.0, 0.0], [0.0, 10.77, 0.0], [0.0, 0.0, 23.0]], "atoms": ["Ru1 0.00 0.00 0.00", "O2 -2.57 1.39 -0.73", "O3 1.42 2.53 -0.73", "C4 -2.43 -2.36 -0.81", "O5 -3.01 -2.44 0.17", "C6 -1.67 0.70 -0.33", "C7 0.85 1.53 -0.43", "C8 0.79 -0.06 2.13", "C9 0.20 -1.32 1.86", "C10 -0.93 -1.81 2.71", "C11 0.26 -3.45 0.41", "Ti12 1.41 2.56 -2.97", "Ti13 -1.93 -2.42 -2.93", "Ti14 -0.23 0.05 -2.75", "C 0.71 -2.05 0.74", "C 1.76 -1.45 -0.03", "H 0.32 0.56 2.88", "H 1.86 0.09 2.01", "H -1.45 -0.96 3.16", "H -1.67 -2.40 2.16", "H -0.54 -2.43 3.52", "H -0.66 -3.74 0.91", "H 1.04 -4.17 0.68", "H 0.08 -3.54 -0.67", "H 2.12 -2.12 -0.82", "H 2.58 -0.95 0.46", "N 1.40 2.54 -5.03", "N -2.34 -0.35 -2.97", "N 0.98 4.63 -2.91", "N 0.17 -2.02 -2.93", "N 3.49 2.96 -2.91", "N -1.91 -2.42 -5.05", "N -0.67 2.14 -2.94", "N 1.83 0.48 -2.96", "N -4.02 -2.85 -2.92", "N -1.50 -4.52 -2.90", "Ti -2.74 1.70 -2.92", "N -0.26 0.06 -4.99", "Ti 2.22 -1.59 -2.99", "Ti 0.57 -4.09 -3.03", "N 2.64 7.10 -2.90", "Ti 3.46 2.96 -5.05", "Ti 0.98 4.60 -5.05", "Ti -3.96 -2.83 -5.03", "Ti 1.78 0.47 -5.05", "Ti -2.30 -0.36 -5.03", "Ti -0.67 2.10 -5.04", "Ti -1.50 -4.47 -5.03", "Ti 3.06 5.03 -3.04", "Ti 0.14 -1.98 -5.03"]}, "run_times": ["the ground state of a slab in VASP, in PBEsol and then RPBE and then r²SCAN (127 atoms): 3,927 s on 16 vCPUs (AMD EPYC).", "a core hole of a slab in VASP, in PBEsol and then RPBE and then r²SCAN, 14 runs (127 atoms): 2,471 to 6,346 s each on 16 vCPUs (AMD EPYC, Intel Xeon)."]}